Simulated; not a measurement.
{"material": "Fd-3m NdMg₂(100) on Fm-3m Ir(100)", "family": "joints between two conductors", "design": {"substrate": "Ir", "film": "NdMg2", "fit": 1}, "method": "One abrupt interface between two stoichiometric slabs in vacuum, at 0 K, with the film strained to the substrate. Indices are on the axes of each space group's standard setting. Each crystal was relaxed beforehand in r²SCAN+rVV10 in VASP. The learned potential PET-MAD ranked its faces and endings, and with D3 chose the arrangement, and but for magnetic metals and some other magnets set the film's thinning and inner displacements and each slab's far face, which DFT holds as they are. r²SCAN+rVV10 in our DFT code (PAW, 480 eV, dipole correction) relaxed up to 6 Å on each side of the interface, and the same atoms of each slab alone, for up to three pairs of endings. The values are those of the pair with the highest work of separation less the cost of its two cuts, which is the potential's less what the bare slabs gain in DFT.", "check_against_measurements": {"summary": "The works were compared with published values for 30 pairs. The 6 pairs of solid elements, whose values rest on estimated surface energies, were 0.27 J/m² off (root mean square), but the 24 of a metal on a carbide, nitride or boride, mostly measured as liquid drops and then raised by 28% (the median by which the solid metals' calculated surface energies exceed their liquids' measured surface tensions), were 1.3 J/m² too high on average, and their differences hardly beat predicting none (1.15 against 1.26 J/m²). The work functions of 41 faces, nearly all of elements, were 0.31 eV off, and 0.11 eV too low on average. Works between other compounds, and the distance, are unchecked. About a fifth of the library was added after this comparison: most of its magnets, ordered alloys and semimetals, every crystal of over 24 atoms, and those with Pr, Nd or a noble gas.", "properties": {"work of separation": {"bar": "missed, with an error in a change of 1.18 J/m², against a bar of 0.45 and 1.44 for predicting no change", "least_change_taken_as_resolved": "1.45 J/m²"}, "contact potential": {"bar": "missed, with an error in a change of 0.41 eV, against a bar of 0.30 and 0.82 for predicting no change", "least_change_taken_as_resolved": "0.45 eV"}}}, "warnings": ["The 4f electrons of Nd are held in the core, as for a trivalent atom, by pslibrary's PAW files with an added f projector that was set by agreement with VASP.", "Nothing tests how far the two crystals would react in time, or whether this interface could be grown. Other faces, endings or oxygen contents can give very different values."], "substrate": {"formula": "Ir", "space_group": "Fm-3m", "lattice_lengths_A": [3.833, 3.833, 3.833], "face": "(100)", "cells_in_the_ending": 1, "outer_planes_before_relaxing": "Ir, Ir at 1.9 Å", "bare_work_function_eV": 5.74}, "film": {"formula": "NdMg2", "space_group": "Fd-3m", "lattice_lengths_A": [8.653, 8.653, 8.653], "face": "(100)", "cells_in_the_ending": 1, "outer_planes_before_relaxing": "Nd, Mg₂ at 1.1 Å, Nd at 2.2 Å", "on_the_relaxed_bare_face": "each element's outermost atom lies at a depth of 0.0 Å for Nd and 0.7 Å for Mg", "note": "The lattice lengths are the unstrained crystal's, and the bare levels the strained film's.", "bare_work_function_eV": 3.07}, "fit": "1 cell of NdMg₂(100) on 5 of Ir(100), with [01-1] along [01-3], in 36.7 Å² and 53 atoms; the film is strained by −1.0% and −1.0% in the plane and +0.7% along its normal", "values": {"work_of_separation_J_per_m2": 4.39, "shortest_distance_across_A": 2.66, "contact_potential_eV": -2.66}, "standard_errors": {"work_of_separation_J_per_m2": 0.02, "contact_potential_eV": 0.09, "shortest_distance_across_A": 0.03}, "definitions": {"work_of_separation_J_per_m2": "The energy to part the interface into two relaxed slabs, with the film still strained.", "shortest_distance_across_A": "The shortest distance between an atom of the substrate and one of the film.", "contact_potential_eV": "The film's work function less the substrate's, on the bare faces that join.", "standard_errors": "Rough allowances for tied endings, a field in a slab, charge in r²SCAN's bands or a semimetal's gap on the k-mesh. They aren't statistical, and leave out the method's own error."}, "search": ["the learned potential PET-MAD, with D3's dispersion, relaxed 30 placings of 3 pairs of endings, and has a work of separation of 4.25 J/m² for this one", "NdMg₂ ends, before relaxing and in one cell of its face, in Nd, Mg₂ at 1.1 Å, Nd at 2.2 Å", "the potential has no spin, and was given La in place of Nd"], "other_endings": ["in the same DFT with NdMg₂ ending in Mg, Nd at 1.1 Å, Mg₂ at 2.2 Å (the cut goes through a plane of Mg₂, and leaves it partly filled, with Mg), which ranks 0.04 J/m² behind: contact potential −2.48 eV and work of separation 4.44 J/m², with a bare work function of 3.25 eV for NdMg₂ and Mg–Ir nearest across (its joined cell's furthest atom, of Mg, moved 2.79 Å; less sure, for a rearranged joined cell and a slab that may have changed form)", "in the same DFT with NdMg₂ ending in Mg₂, Nd at 1.1 Å, Mg₂ at 2.2 Å, which ranks 0.27 J/m² behind: contact potential −2.16 eV and work of separation 4.14 J/m², with a bare work function of 3.58 eV for NdMg₂ and Mg–Ir nearest across (its joined cell's furthest atom, of Nd, moved 0.59 Å)", "another pair of endings ties with the first, in this ranking or in the potential's alone, so its values could have come first"], "bonding": "shortest distance across 2.66 Å (Mg–Ir, the film's atom first); contacts within 1.17 times their covalent radii and 0.7 Å of both atoms' shortest: Mg–Ir 16.3 per nm² at 2.66–2.78 Å, Nd–Ir 16.3 per nm² at 2.70–3.18 Å", "structure": {"cell_A": [[2.71, 5.42, 0.0], [-5.42, 2.71, 0.0], [0.0, 0.0, 38.4]], "symbols": "Ir Ir Ir Ir Ir Ir Ir Ir Ir Ir Ir Ir Ir Ir Ir Ir Ir Ir Ir Ir Ir Ir Ir Ir Ir Ir Ir Ir Ir Ir Ir Ir Ir Ir Ir Mg Mg Nd Mg Mg Nd Mg Mg Nd Mg Mg Nd Mg Mg Nd Mg Mg Nd", "substrate_atoms": 35, "positions_from_the_learned_potential_A": [[-2.7, 2.7, 6.9], [-1.35, 4.06, 8.72], [-2.71, 2.71, 10.65], [-1.36, 4.07, 12.58], [-2.72, 2.71, 14.51], [-1.34, 4.09, 16.38], [-2.69, 2.79, 18.26], [-2.7, 5.41, 6.9], [-1.35, 6.77, 8.72], [-2.71, 5.42, 10.65], [-1.36, 6.78, 12.58], [-2.71, 5.42, 14.5], [-1.36, 6.77, 16.46], [-2.7, 5.39, 18.39], [-2.7, 8.12, 6.9], [-4.06, 4.06, 8.72], [-2.71, 8.13, 10.65], [-4.07, 4.07, 12.58], [2.71, 5.42, 14.51], [-4.09, 4.08, 16.44], [2.7, 5.42, 18.31], [0.01, 2.7, 6.9], [1.36, 4.06, 8.72], [0.0, 2.71, 10.65], [1.36, 4.07, 12.58], [0.0, 2.71, 14.49], [1.38, 4.03, 16.42], [-0.03, 2.74, 18.33], [0.01, 5.41, 6.9], [-1.35, 1.35, 8.72], [0.0, 5.42, 10.65], [-1.36, 1.36, 12.58], [0.01, 5.43, 14.5], [-1.36, 1.37, 16.44], [0.02, 5.35, 18.28], [-1.75, 7.44, 31.5], [0.96, 6.09, 31.5], [-1.76, 4.05, 30.46], [0.29, 1.35, 29.39], [1.63, 4.04, 29.4], [-0.4, 6.77, 28.41], [-0.4, 3.37, 27.21], [-3.1, 4.73, 27.21], [2.32, 5.41, 26.1], [-1.07, 5.41, 25.01], [-2.42, 2.7, 25.01], [0.95, 2.72, 23.84], [-1.85, 7.52, 23.05], [1.01, 6.05, 22.93], [-1.7, 4.04, 21.12], [0.29, 1.39, 20.56], [1.47, 4.08, 20.34], [-0.68, 6.81, 20.33]], "relaxed_positions_A": [[-2.7, 2.7, 6.9], [-1.35, 4.06, 8.72], [-2.71, 2.71, 10.65], [-1.36, 4.07, 12.58], [-2.71, 2.71, 14.5], [-1.34, 4.08, 16.4], [-2.67, 2.76, 18.29], [-2.7, 5.41, 6.9], [-1.35, 6.77, 8.72], [-2.71, 5.42, 10.65], [-1.36, 6.78, 12.58], [-2.7, 5.42, 14.5], [-1.36, 6.77, 16.45], [-2.7, 5.41, 18.35], [-2.7, 8.12, 6.9], [-4.06, 4.06, 8.72], [-2.71, 8.13, 10.65], [-4.07, 4.07, 12.58], [2.72, 5.42, 14.5], [-4.06, 4.07, 16.44], [2.71, 5.42, 18.3], [0.01, 2.7, 6.9], [1.36, 4.06, 8.72], [0.0, 2.71, 10.65], [1.36, 4.07, 12.58], [0.0, 2.71, 14.5], [1.38, 4.04, 16.42], [-0.01, 2.72, 18.3], [0.01, 5.41, 6.9], [-1.35, 1.35, 8.72], [0.0, 5.42, 10.65], [-1.36, 1.36, 12.58], [0.01, 5.43, 14.5], [-1.35, 1.36, 16.43], [0.03, 5.37, 18.26], [-1.8, 7.45, 31.56], [0.91, 6.1, 31.57], [-1.81, 4.06, 30.53], [0.23, 1.36, 29.46], [1.57, 4.05, 29.46], [-0.45, 6.78, 28.47], [-0.45, 3.38, 27.27], [-3.15, 4.74, 27.28], [2.26, 5.42, 26.16], [-1.12, 5.42, 25.08], [-2.48, 2.71, 25.08], [0.9, 2.72, 23.84], [-1.91, 7.56, 23.14], [0.91, 6.06, 22.96], [-1.84, 3.95, 21.05], [0.14, 1.38, 20.59], [1.34, 4.08, 20.32], [-0.91, 6.77, 20.38]], "largest_force_eV_per_A": 0.038}, "run_times": ["structure search with the learned potential PET-MAD and D3 (53 atoms): 120 s on 16 vCPUs (Intel Xeon).", "r²SCAN+rVV10 relaxation of a slab in our DFT code, 7 runs (18 to 53 atoms): 27 to 315 s each on 16 vCPUs (AMD EPYC, Intel Xeon).", "r²SCAN+rVV10 single point of a slab in our DFT code, 7 runs (18 to 53 atoms): 18 to 210 s each on 16 vCPUs (AMD EPYC, Intel Xeon)."]}